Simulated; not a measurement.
{"material": "amorphous Sr₀.₉Al₀.₁O₁.₀₅ on InP", "family": "amorphous insulators on silicon, germanium and other cubic channels", "design": {"channel": "InP", "host": "Sr", "guest": "Al", "share": 0.1, "nitrogen": 0}, "what": "one periodic stack of amorphous Sr₀.₉Al₀.₁O₁.₀₅ and InP(001), with two interfaces", "formula": "Al6In48Sr58O79P40", "method": "A stack is periodic, with two abrupt interfaces on InP(001), and has no native oxide, interlayer, hydrogen or fixed charge. Both of the channel's faces end in In. The insulator has just enough extra anions to take the electrons of the faces' cut bonds. The insulator was melted and quenched between the faces by the learned potential PET-MAD, with every mass set to 25 u, under restraints that keep the channel whole, its back bonds free of anions, the anions apart and the film unpolarised. Then r²SCAN relaxed it for up to about eight steps at one k-point, with the channel's inner planes held, and lined up the two sides by the potentials at their atoms. The insulator's edges are medians over 6 cells of the glass alone, which PET-MAD quenched and r²SCAN relaxed. They are from PBE0 with 1/ε∞ of exact exchange, in one snapshot of PET-MAD's zero-point and 300 K vibrations. The channel's edges are HSE06's at r²SCAN's lattice, with the valence edge raised as spin–orbit coupling raises r²SCAN's. The code is our DFT code, but for the channel's lattice and spin–orbit shift and the glass's ε∞, which are VASP's.", "check_against_measurements": {"summary": "This method failed its check, against internal photoemission from one group on 12 channels and photoemission from seven groups on silicon. Between channels, a change in the insulator's conduction edge over the channel's valence edge was 0.68 eV off (root mean square), where 0.5 was allowed and predicting no change gives 0.70. A change of insulator was 0.69 eV off for electrons, against 0.64, and 0.87 for holes, against 0.92. Without silica, both were about twice as far off as predicting no change. Against internal photoemission, the conduction edges of insulators other than silica lay 0.5 eV too low on silicon, on average, and 0.5 eV too high on germanium. Barriers for holes were 0.7 eV too high on average, and Al₂O₃'s and HfO₂'s on silicon 0.9 to 2.3 eV too high. Nine of the alloy channels weren't compared, SiGe among them. The channel's gap, which the barrier for electrons subtracts, is unchecked, as are the density, the permittivity and the bonds.", "properties": {}}, "caveats": ["The potential feels no long-range field, and it sets where the ions near the interface end up, and so the interface's dipole. Melting eight pairs again in r²SCAN moved their mean barriers by up to 0.7 eV, and the standard errors leave that out.", "A stack has a gap if r²SCAN gives it over 0.3 eV at its one k-point. The others are averaged in, and the mean is unsound if they are the majority.", "By our own rule, a cell is partly crystallised if its cations' strongest Bragg peak is over half a perfect crystal's. Glassy ones have 0.15 to 0.4 of it, and some lie between.", "The hybrid's gaps of these glasses can miss those of real films by about 2 eV either way. Silica's is 9.9 eV against a measured 8.9 (Afanas'ev and Stesmans, 2000)."], "this_stack": {"electron_barrier_ev": 1.992, "hole_barrier_ev": 1.19, "r2scan_gap_at_one_k_point_ev": 1.535}, "mean_of_all_stacks": {"electron_barrier_ev": 1.925, "hole_barrier_ev": 1.256, "percent_with_a_gap": 100.0}, "partly_crystallised": false, "strongest_bragg_peak_of_the_cations": 0.225, "mean_atom_of_the_channel_faces": {"bonds_to_insulator_anions": 2.062, "bonds_to_insulator_cations": 0.062, "bonds_along_the_face": 0.0, "share_with_under_four_bonds": 0.0}, "largest_force_left_ev_angstrom": 0.07, "quench_ps": 13.8, "structure_from_learned_potential": {"lattice_angstrom": [[11.81, 0.0, 0.0], [0.0, 11.81, 0.0], [0.0, 0.0, 36.252]], "sites_fractional": [["In", 0.0311, 0.0179, 0.4031], ["In", 0.2586, 0.2435, 0.4048], ["In", 0.035, 0.5248, 0.4035], ["In", 0.262, 0.7409, 0.414], ["In", 0.5442, 0.002, 0.413], ["In", 0.7386, 0.2392, 0.4086], ["In", 0.4691, 0.4831, 0.4061], ["In", 0.7962, 0.7785, 0.4052], ["P", 0.1333, 0.3742, 0.3659], ["P", 0.3912, 0.1123, 0.3703], ["P", 0.1481, 0.8734, 0.3689], ["P", 0.3758, 0.6292, 0.3664], ["P", 0.6243, 0.3783, 0.3686], ["P", 0.881, 0.1341, 0.3678], ["P", 0.6404, 0.8729, 0.3666], ["P", 0.8883, 0.6289, 0.3652], ["In", 0.0021, 0.2557, 0.3252], ["In", 0.2597, 0.004, 0.3265], ["In", 0.0107, 0.7591, 0.3258], ["In", 0.253, 0.5035, 0.3247], ["In", 0.5021, 0.2491, 0.3271], ["In", 0.7562, 0.0058, 0.3256], ["In", 0.5054, 0.7537, 0.3261], ["In", 0.7517, 0.5028, 0.3268], ["P", 0.125, 0.125, 0.285], ["P", 0.375, 0.375, 0.285], ["P", 0.125, 0.625, 0.285], ["P", 0.375, 0.875, 0.285], ["P", 0.625, 0.125, 0.285], ["P", 0.875, 0.375, 0.285], ["P", 0.625, 0.625, 0.285], ["P", 0.875, 0.875, 0.285], ["In", 0.0, 0.0, 0.2443], ["In", 0.25, 0.25, 0.2443], ["In", 0.0, 0.5, 0.2443], ["In", 0.25, 0.75, 0.2443], ["In", 0.5, 0.0, 0.2443], ["In", 0.75, 0.25, 0.2443], ["In", 0.5, 0.5, 0.2443], ["In", 0.75, 0.75, 0.2443], ["P", 0.125, 0.375, 0.2036], ["P", 0.375, 0.125, 0.2036], ["P", 0.125, 0.875, 0.2036], ["P", 0.375, 0.625, 0.2036], ["P", 0.625, 0.375, 0.2036], ["P", 0.875, 0.125, 0.2036], ["P", 0.625, 0.875, 0.2036], ["P", 0.875, 0.625, 0.2036], ["In", 0.0, 0.25, 0.1629], ["In", 0.25, 0.0, 0.1629], ["In", 0.0, 0.75, 0.1629], ["In", 0.25, 0.5, 0.1629], ["In", 0.5, 0.25, 0.1629], ["In", 0.75, 0.0, 0.1629], ["In", 0.5, 0.75, 0.1629], ["In", 0.75, 0.5, 0.1629], ["P", 0.125, 0.125, 0.1222], ["P", 0.375, 0.375, 0.1222], ["P", 0.125, 0.625, 0.1222], ["P", 0.375, 0.875, 0.1222], ["P", 0.625, 0.125, 0.1222], ["P", 0.875, 0.375, 0.1222], ["P", 0.625, 0.625, 0.1222], ["P", 0.875, 0.875, 0.1222], ["In", 0.001, 0.0059, 0.0798], ["In", 0.2489, 0.2541, 0.079], ["In", 0.0036, 0.4982, 0.0807], ["In", 0.2495, 0.7577, 0.0794], ["In", 0.4979, 0.9983, 0.0807], ["In", 0.7573, 0.2442, 0.0816], ["In", 0.4976, 0.4993, 0.0814], ["In", 0.7532, 0.7469, 0.0823], ["P", 0.1304, 0.3887, 0.0347], ["P", 0.3709, 0.1213, 0.0379], ["P", 0.1337, 0.8953, 0.0363], ["P", 0.3805, 0.6314, 0.0384], ["P", 0.6249, 0.3668, 0.0437], ["P", 0.8894, 0.1392, 0.0367], ["P", 0.6318, 0.8733, 0.0415], ["P", 0.8794, 0.6258, 0.0405], ["In", 0.0018, 0.2774, 0.9885], ["In", 0.2292, 0.0396, 0.9885], ["In", 0.9946, 0.7716, 0.0027], ["In", 0.2266, 0.5525, 0.9961], ["In", 0.5275, 0.2203, 0.0031], ["In", 0.7669, 0.9962, 0.0034], ["In", 0.5381, 0.7257, 0.0007], ["In", 0.7545, 0.4875, 0.0055], ["O", 0.1612, 0.5027, 0.7197], ["Al", 0.7613, 0.977, 0.7771], ["O", 0.2044, 0.0474, 0.8336], ["O", 0.0904, 0.7258, 0.7762], ["Sr", 0.9784, 0.6756, 0.4773], ["O", 0.5112, 0.7858, 0.949], ["Sr", 0.2695, 0.3006, 0.9427], ["O", 0.6377, 0.3939, 0.5228], ["O", 0.4068, 0.886, 0.8693], ["Sr", 0.239, 0.1958, 0.5135], ["Sr", 0.0638, 0.5808, 0.6672], ["Sr", 0.4796, 0.3181, 0.5607], ["O", 0.8714, 0.572, 0.5302], ["O", 0.1435, 0.7183, 0.8732], ["O", 0.9581, 0.4825, 0.4519], ["O", 0.1426, 0.628, 0.4352], ["Al", 0.5988, 0.7927, 0.5826], ["O", 0.427, 0.4457, 0.617], ["O", 0.0523, 0.2967, 0.7874], ["Sr", 0.8039, 0.2626, 0.5321], ["O", 0.3459, 0.449, 0.7948], ["Sr", 0.9292, 0.787, 0.7387], ["O", 0.8628, 0.8661, 0.9764], ["Sr", 0.1984, 0.8403, 0.5115], ["O", 0.5891, 0.9167, 0.4602], ["Sr", 0.5717, 0.7857, 0.8518], ["Sr", 0.7549, 0.503, 0.4735], ["Sr", 0.2499, 0.3229, 0.6111], ["Sr", 0.283, 0.619, 0.7634], ["Sr", 0.0383, 0.5089, 0.7748], ["O", 0.1168, 0.1582, 0.9661], ["O", 0.6403, 0.0988, 0.9772], ["Sr", 0.0899, 0.5755, 0.9158], ["Sr", 0.3967, 0.1125, 0.6784], ["O", 0.1307, 0.1449, 0.4324], ["Sr", 0.7, 0.5271, 0.5679], ["O", 0.3583, 0.8163, 0.7746], ["O", 0.6453, 0.5963, 0.9766], ["O", 0.4432, 0.1818, 0.513], ["Sr", 0.0317, 0.0678, 0.7943], ["O", 0.7214, 0.3838, 0.7982], ["Sr", 0.5049, 0.5006, 0.9367], ["Sr", 0.5154, 0.9823, 0.9367], ["O", 0.2629, 0.2722, 0.8779], ["O", 0.7802, 0.1239, 0.7882], ["O", 0.7782, 0.0629, 0.5316], ["O", 0.8615, 0.4899, 0.7412], ["O", 0.2446, 0.6625, 0.6456], ["Sr", 0.1208, 0.8354, 0.6301], ["O", 0.6156, 0.0865, 0.8849], ["O", 0.4697, 0.1692, 0.613], ["Sr", 0.6749, 0.0853, 0.6019], ["Sr", 0.814, 0.9362, 0.4791], ["Al", 0.8333, 0.6637, 0.6312], ["O", 0.2194, 0.0109, 0.548], ["Sr", 0.528, 0.4388, 0.7601], ["Sr", 0.5847, 0.3373, 0.6433], ["O", 0.7333, 0.762, 0.6093], ["Sr", 0.3804, 0.9912, 0.5914], ["Sr", 0.7698, 0.7254, 0.9372], ["Sr", 0.8939, 0.3442, 0.6367], ["O", 0.8775, 0.5579, 0.9186], ["Sr", 0.7852, 0.9889, 0.859], ["O", 0.4451, 0.6015, 0.7201], ["Sr", 0.2819, 0.5359, 0.4875], ["O", 0.2883, 0.9517, 0.6533], ["O", 0.9855, 0.8612, 0.5125], ["O", 0.7745, 0.7203, 0.4588], ["O", 0.4847, 0.6178, 0.8795], ["Al", 0.8929, 0.4114, 0.9278], ["Sr", 0.5758, 0.0354, 0.5128], ["O", 0.7559, 0.9411, 0.7296], ["O", 0.6379, 0.9221, 0.7998], ["O", 0.0761, 0.4275, 0.6207], ["Sr", 0.8996, 0.286, 0.8318], ["O", 0.2762, 0.2772, 0.674], ["O", 0.446, 0.1844, 0.8106], ["Sr", 0.3331, 0.4871, 0.6797], ["O", 0.4988, 0.9759, 0.7182], ["O", 0.5754, 0.3765, 0.8798], ["O", 0.9541, 0.2374, 0.6896], ["O", 0.1927, 0.6507, 0.5353], ["O", 0.8851, 0.9064, 0.7951], ["O", 0.6186, 0.7892, 0.6923], ["O", 0.9511, 0.1072, 0.8566], ["Sr", 0.8455, 0.9034, 0.6592], ["Sr", 0.4545, 0.0052, 0.7817], ["Sr", 0.0024, 0.0423, 0.5527], ["O", 0.5395, 0.5286, 0.4553], ["O", 0.1102, 0.6686, 0.9743], ["O", 0.0197, 0.2298, 0.5215], ["Sr", 0.6245, 0.2265, 0.8311], ["O", 0.5731, 0.9357, 0.5706], ["O", 0.48, 0.3008, 0.9556], ["O", 0.2894, 0.3886, 0.5402], ["O", 0.6657, 0.6004, 0.7702], ["O", 0.6336, 0.7145, 0.542], ["O", 0.4703, 0.7533, 0.6033], ["O", 0.9134, 0.9026, 0.424], ["Al", 0.7807, 0.5133, 0.7817], ["Sr", 0.1281, 0.2935, 0.7211], ["Sr", 0.341, 0.7394, 0.9109], ["O", 0.8244, 0.3455, 0.8909], ["O", 0.3378, 0.7521, 0.4648], ["Sr", 0.3378, 0.6082, 0.5878], ["O", 0.1818, 0.0862, 0.7363], ["Sr", 0.8521, 0.7662, 0.5537], ["O", 0.2923, 0.5169, 0.943], ["Sr", 0.5539, 0.7262, 0.4785], ["Sr", 0.2526, 0.2541, 0.8084], ["O", 0.7872, 0.297, 0.4596], ["Sr", 0.0773, 0.0789, 0.6728], ["Sr", 0.7052, 0.5797, 0.6991], ["O", 0.3147, 0.0415, 0.9389], ["O", 0.8302, 0.3652, 0.9707], ["O", 0.7348, 0.2862, 0.5974], ["Sr", 0.7248, 0.5112, 0.8656], ["Sr", 0.2185, 0.8948, 0.7275], ["Sr", 0.047, 0.5314, 0.5644], ["O", 0.0357, 0.3719, 0.9376], ["Sr", 0.3855, 0.0933, 0.8703], ["Sr", 0.8001, 0.2764, 0.7352], ["Sr", 0.1134, 0.1183, 0.8924], ["Sr", 0.991, 0.2847, 0.4601], ["Sr", 0.5337, 0.3083, 0.4708], ["O", 0.8747, 0.5586, 0.8169], ["O", 0.7765, 0.5257, 0.6326], ["O", 0.8701, 0.697, 0.6769], ["Sr", 0.2384, 0.8442, 0.8299], ["O", 0.6104, 0.1488, 0.4337], ["O", 0.0422, 0.8829, 0.6921], ["O", 0.9615, 0.6842, 0.6058], ["Sr", 0.9489, 0.7405, 0.8375], ["O", 0.6345, 0.3717, 0.7052], ["O", 0.9819, 0.9919, 0.6171], ["O", 0.353, 0.3666, 0.4343], ["Al", 0.6326, 0.9381, 0.7], ["Sr", 0.6668, 0.2458, 0.9238], ["Sr", 0.3946, 0.4426, 0.858], ["O", 0.6728, 0.0171, 0.6615], ["Sr", 0.4265, 0.7757, 0.6665], ["Sr", 0.5505, 0.7589, 0.754], ["O", 0.7676, 0.7867, 0.8753]]}, "structure_after_r2scan": {"lattice_angstrom": [[11.81, 0.0, 0.0], [0.0, 11.81, 0.0], [0.0, 0.0, 36.252]], "sites_fractional": [["In", 0.0189, 0.0114, 0.4042], ["In", 0.2447, 0.2356, 0.4057], ["In", 0.0198, 0.514, 0.4049], ["In", 0.2454, 0.7307, 0.416], ["In", 0.5311, 0.9919, 0.412], ["In", 0.7226, 0.2319, 0.4086], ["In", 0.4552, 0.4749, 0.4061], ["In", 0.7888, 0.7709, 0.4063], ["P", 0.1262, 0.3706, 0.366], ["P", 0.3822, 0.1086, 0.3707], ["P", 0.1401, 0.8699, 0.37], ["P", 0.3675, 0.6279, 0.3673], ["P", 0.6155, 0.375, 0.3683], ["P", 0.8739, 0.1322, 0.3685], ["P", 0.6365, 0.8683, 0.3663], ["P", 0.8816, 0.6242, 0.3652], ["In", 0.9974, 0.2513, 0.3254], ["In", 0.2537, 0.9991, 0.3268], ["In", 0.0061, 0.7547, 0.3265], ["In", 0.2488, 0.4998, 0.3253], ["In", 0.4966, 0.2442, 0.3273], ["In", 0.7528, 0.0021, 0.3261], ["In", 0.5012, 0.7495, 0.3265], ["In", 0.7465, 0.4981, 0.3269], ["P", 0.125, 0.125, 0.285], ["P", 0.375, 0.375, 0.285], ["P", 0.125, 0.625, 0.285], ["P", 0.375, 0.875, 0.285], ["P", 0.625, 0.125, 0.285], ["P", 0.875, 0.375, 0.285], ["P", 0.625, 0.625, 0.285], ["P", 0.875, 0.875, 0.285], ["In", 0.0, 0.0, 0.2443], ["In", 0.25, 0.25, 0.2443], ["In", 0.0, 0.5, 0.2443], ["In", 0.25, 0.75, 0.2443], ["In", 0.5, 0.0, 0.2443], ["In", 0.75, 0.25, 0.2443], ["In", 0.5, 0.5, 0.2443], ["In", 0.75, 0.75, 0.2443], ["P", 0.125, 0.375, 0.2036], ["P", 0.375, 0.125, 0.2036], ["P", 0.125, 0.875, 0.2036], ["P", 0.375, 0.625, 0.2036], ["P", 0.625, 0.375, 0.2036], ["P", 0.875, 0.125, 0.2036], ["P", 0.625, 0.875, 0.2036], ["P", 0.875, 0.625, 0.2036], ["In", 0.0, 0.25, 0.1629], ["In", 0.25, 0.0, 0.1629], ["In", 0.0, 0.75, 0.1629], ["In", 0.25, 0.5, 0.1629], ["In", 0.5, 0.25, 0.1629], ["In", 0.75, 0.0, 0.1629], ["In", 0.5, 0.75, 0.1629], ["In", 0.75, 0.5, 0.1629], ["P", 0.125, 0.125, 0.1222], ["P", 0.375, 0.375, 0.1222], ["P", 0.125, 0.625, 0.1222], ["P", 0.375, 0.875, 0.1222], ["P", 0.625, 0.125, 0.1222], ["P", 0.875, 0.375, 0.1222], ["P", 0.625, 0.625, 0.1222], ["P", 0.875, 0.875, 0.1222], ["In", 0.9993, 0.0063, 0.0797], ["In", 0.2466, 0.2554, 0.0789], ["In", 0.0015, 0.4989, 0.0804], ["In", 0.2484, 0.7569, 0.0796], ["In", 0.4963, 0.999, 0.081], ["In", 0.7556, 0.2455, 0.0819], ["In", 0.4953, 0.5005, 0.0818], ["In", 0.7511, 0.748, 0.0821], ["P", 0.1218, 0.3845, 0.0344], ["P", 0.3654, 0.1184, 0.0395], ["P", 0.1293, 0.8913, 0.0368], ["P", 0.3736, 0.6272, 0.0391], ["P", 0.6213, 0.3677, 0.0452], ["P", 0.8837, 0.1375, 0.0372], ["P", 0.6261, 0.8715, 0.0417], ["P", 0.8748, 0.625, 0.0406], ["In", 0.9856, 0.2759, 0.9883], ["In", 0.217, 0.0391, 0.9908], ["In", 0.989, 0.769, 0.0023], ["In", 0.2182, 0.5479, 0.9971], ["In", 0.5251, 0.2177, 0.0059], ["In", 0.7612, 0.9943, 0.0038], ["In", 0.5266, 0.7256, 0.0011], ["In", 0.7448, 0.4904, 0.0055], ["O", 0.1122, 0.4841, 0.72], ["Al", 0.7163, 0.9647, 0.7775], ["O", 0.156, 0.0456, 0.8395], ["O", 0.0309, 0.6951, 0.7801], ["Sr", 0.9567, 0.6577, 0.4814], ["O", 0.4815, 0.784, 0.951], ["Sr", 0.2668, 0.284, 0.9451], ["O", 0.6017, 0.3713, 0.5227], ["O", 0.3658, 0.8755, 0.8689], ["Sr", 0.202, 0.1713, 0.5134], ["Sr", 0.0153, 0.561, 0.6668], ["Sr", 0.4366, 0.2969, 0.5594], ["O", 0.8327, 0.5531, 0.5304], ["O", 0.129, 0.6958, 0.8749], ["O", 0.945, 0.4669, 0.4533], ["O", 0.1222, 0.6214, 0.4362], ["Al", 0.5541, 0.7693, 0.5825], ["O", 0.3761, 0.4232, 0.6169], ["O", 0.0097, 0.2854, 0.7899], ["Sr", 0.7659, 0.2405, 0.5321], ["O", 0.3005, 0.4436, 0.7983], ["Sr", 0.8863, 0.7759, 0.7396], ["O", 0.857, 0.8643, 0.977], ["Sr", 0.1633, 0.8233, 0.5122], ["O", 0.5661, 0.9034, 0.4592], ["Sr", 0.5426, 0.7853, 0.8547], ["Sr", 0.732, 0.4883, 0.4733], ["Sr", 0.205, 0.2972, 0.612], ["Sr", 0.2268, 0.6079, 0.7652], ["Sr", 0.9823, 0.4902, 0.773], ["O", 0.1031, 0.1551, 0.9688], ["O", 0.6324, 0.0951, 0.9785], ["Sr", 0.0744, 0.558, 0.9175], ["Sr", 0.3628, 0.0972, 0.6764], ["O", 0.119, 0.1379, 0.4347], ["Sr", 0.659, 0.5061, 0.567], ["O", 0.3018, 0.8062, 0.7757], ["O", 0.6336, 0.5979, 0.9771], ["O", 0.4079, 0.1639, 0.5103], ["Sr", 0.9902, 0.0637, 0.7966], ["O", 0.6634, 0.3704, 0.7991], ["Sr", 0.4875, 0.4964, 0.9395], ["Sr", 0.4978, 0.9814, 0.9398], ["O", 0.2331, 0.273, 0.8806], ["O", 0.7308, 0.1109, 0.7905], ["O", 0.734, 0.0413, 0.533], ["O", 0.8032, 0.4678, 0.7416], ["O", 0.1963, 0.6381, 0.6443], ["Sr", 0.075, 0.8172, 0.6322], ["O", 0.582, 0.0744, 0.886], ["O", 0.4225, 0.151, 0.6111], ["Sr", 0.6285, 0.0674, 0.602], ["Sr", 0.7866, 0.9255, 0.4794], ["Al", 0.7835, 0.6408, 0.6322], ["O", 0.181, 0.9909, 0.5498], ["Sr", 0.4736, 0.4266, 0.7609], ["Sr", 0.5411, 0.3275, 0.6424], ["O", 0.686, 0.7403, 0.61], ["Sr", 0.3381, 0.9656, 0.5934], ["Sr", 0.7611, 0.7219, 0.9374], ["Sr", 0.8449, 0.3264, 0.6379], ["O", 0.8661, 0.555, 0.9227], ["Sr", 0.7522, 0.983, 0.8577], ["O", 0.3897, 0.5899, 0.7207], ["Sr", 0.2449, 0.5159, 0.4874], ["O", 0.2494, 0.9272, 0.6557], ["O", 0.9493, 0.8444, 0.5156], ["O", 0.7581, 0.7101, 0.4589], ["O", 0.4704, 0.6094, 0.8821], ["Al", 0.8667, 0.4069, 0.9279], ["Sr", 0.5338, 0.01, 0.5137], ["O", 0.7098, 0.9337, 0.7296], ["O", 0.5943, 0.9057, 0.8], ["O", 0.0294, 0.4031, 0.6215], ["Sr", 0.8468, 0.2844, 0.8307], ["O", 0.2308, 0.2559, 0.6754], ["O", 0.3964, 0.1695, 0.8119], ["Sr", 0.2831, 0.4669, 0.6806], ["O", 0.4498, 0.9663, 0.7215], ["O", 0.5332, 0.3623, 0.8812], ["O", 0.8989, 0.2227, 0.6918], ["O", 0.1423, 0.6298, 0.5322], ["O", 0.8422, 0.8974, 0.7958], ["O", 0.5684, 0.7773, 0.6946], ["O", 0.9029, 0.114, 0.8591], ["Sr", 0.7875, 0.88, 0.6597], ["Sr", 0.4099, 0.9892, 0.7849], ["Sr", 0.9632, 0.021, 0.5551], ["O", 0.5273, 0.5149, 0.4549], ["O", 0.105, 0.6653, 0.9745], ["O", 0.9807, 0.2025, 0.5218], ["Sr", 0.5744, 0.2123, 0.8318], ["O", 0.528, 0.9131, 0.5717], ["O", 0.472, 0.3, 0.96], ["O", 0.2475, 0.3678, 0.5393], ["O", 0.6117, 0.5861, 0.771], ["O", 0.5948, 0.6948, 0.5417], ["O", 0.425, 0.7267, 0.6022], ["O", 0.8999, 0.9, 0.4259], ["Al", 0.7252, 0.4971, 0.7819], ["Sr", 0.0792, 0.2734, 0.7223], ["Sr", 0.316, 0.7286, 0.9118], ["O", 0.7867, 0.3504, 0.8921], ["O", 0.3141, 0.7392, 0.4678], ["Sr", 0.2904, 0.5841, 0.5872], ["O", 0.1151, 0.07, 0.7386], ["Sr", 0.8089, 0.7478, 0.5546], ["O", 0.2778, 0.5052, 0.9444], ["Sr", 0.5288, 0.7108, 0.4772], ["Sr", 0.211, 0.253, 0.8119], ["O", 0.7657, 0.2854, 0.4605], ["Sr", 0.014, 0.0599, 0.6758], ["Sr", 0.6537, 0.5642, 0.7005], ["O", 0.3078, 0.056, 0.9428], ["O", 0.8146, 0.3628, 0.9725], ["O", 0.6903, 0.2672, 0.5971], ["Sr", 0.6708, 0.5037, 0.865], ["Sr", 0.1843, 0.8912, 0.7249], ["Sr", 0.0036, 0.5114, 0.5657], ["O", 0.0066, 0.3503, 0.9341], ["Sr", 0.338, 0.0809, 0.8726], ["Sr", 0.74, 0.2579, 0.7353], ["Sr", 0.0621, 0.148, 0.8951], ["Sr", 0.9666, 0.2683, 0.4611], ["Sr", 0.5087, 0.2904, 0.4699], ["O", 0.8206, 0.5402, 0.8169], ["O", 0.7221, 0.5043, 0.6336], ["O", 0.8193, 0.6772, 0.6778], ["Sr", 0.1936, 0.8386, 0.8327], ["O", 0.5974, 0.1374, 0.4327], ["O", 0.0016, 0.8601, 0.6929], ["O", 0.9125, 0.6578, 0.6071], ["Sr", 0.9073, 0.7194, 0.8361], ["O", 0.5759, 0.3561, 0.7055], ["O", 0.9308, 0.9704, 0.6192], ["O", 0.3358, 0.3627, 0.4339], ["Al", 0.5813, 0.9259, 0.7021], ["Sr", 0.6401, 0.2376, 0.9225], ["Sr", 0.3556, 0.4438, 0.8615], ["O", 0.6143, 0.0015, 0.6621], ["Sr", 0.3808, 0.749, 0.6661], ["Sr", 0.4949, 0.7434, 0.7554], ["O", 0.7396, 0.7809, 0.8763]]}, "definitions": "The barrier for holes is the channel's valence edge less the insulator's, and that for electrons is the insulator's conduction edge less the channel's. By our own rule, the glass's valence edge passes over one filled level for every 20 anions, which in oxides usually puts it 0.2 to 0.7 eV under the highest, and with nitrogen can put it further. Its conduction edge passes over up to as many empty levels that are spread over fewer than ten atoms.", "run_times": ["r²SCAN and HSE06 on the channel's crystal in our DFT code (8 atoms): 28 s on 16 vCPUs (AMD EPYC).", "melt, quench and vibrations of the glass with PET-MAD, 6 runs (113 atoms): 2,340 to 8,472 s each on 4 vCPUs (AMD EPYC).", "r²SCAN relaxation of the glass in our DFT code, 6 runs (113 atoms): 171 to 384 s each on 16 vCPUs (AMD EPYC, Intel Xeon).", "levels of the glass in our DFT code, once with HSE06 and twice with dielectric-dependent PBE0, 6 runs (113 atoms): 332 to 645 s each on 16 vCPUs (AMD EPYC, Intel Xeon).", "melt and quench of the insulator on the channel with PET-MAD, 10 runs (231 atoms): 539 to 2,672 s each on 16 vCPUs (AMD EPYC, Intel Xeon).", "r²SCAN relaxation of the stack in our DFT code, 10 runs (231 atoms): 239 to 479 s each on 16 vCPUs (AMD EPYC, Intel Xeon)."]}